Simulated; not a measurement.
{"formula": "Sr3GdRhO6", "space_group": "R-3c", "property": "effective masses", "method": {"name": "r²SCAN without spin–orbit coupling or phonons, as the bare bands' conductivity masses, averaged over each edge's carriers at 300 K", "program": "The DFT code and BoltzTraP2 26.3.1", "known_error": "We have no test on magnets or on bands as narrow as its electrons' and holes', whose masses depend strongly on the functional, and whose real carriers often hop as small polarons."}, "notes": ["A carrier's mass is the harmonic mean over directions.", "The distance to the next band is the least at one k-point, among the states within 0.1 eV of the edge.", "A density-of-states mass is that of one band with both spins which would hold as many carriers.", "Spin–orbit coupling on its heavy atoms can change the masses markedly.", "The moments are held in their order, which a real crystal may have lost at 300 K. Another order, even of nearly the same energy, can halve or double a heavy mass.", "Coordinates of k are in the reciprocal axes of the conventional cell.", "The remaining notes are on the crystal's structure and ground state.", "The gap in r²SCAN is typically 20 to 30% too narrow, by our tests.", "r²SCAN can choose the wrong magnetic order, or give one to a crystal that really has none."], "caution": "The crystal's structure or ground state is in some doubt; see the notes after the results.", "values": {"electron_mass_mₑ": 4.9, "electron_masses_by_direction_mₑ": {"in the ab plane": 6.0, "along c": 3.6}, "electron_density_of_states_mass_mₑ": 12, "effective_density_of_conduction_states_at_300_K_per_cm3": 1.1e+21, "conduction_bottom_at": "near k = (0.57, 0, 0.25)", "distance_to_the_next_conduction_band_of_its_spin_eV": 0.0, "distance_to_the_conduction_bottom_of_the_other_spin_eV": 0.01, "hole_mass_mₑ": 3.4, "hole_masses_by_direction_mₑ": {"in the ab plane": 4.2, "along c": 2.4}, "hole_density_of_states_mass_mₑ": 3.0, "effective_density_of_valence_states_at_300_K_per_cm3": 1.3e+20, "valence_top_at": "Γ", "distance_to_the_next_valence_band_of_its_spin_eV": 0.03, "distance_to_the_valence_top_of_the_other_spin_eV": 0.04}, "structure": {"cell": {"a": 9.793, "c": 11.413}, "sites": [["Sr", "18e", 0.3697, 0, 0.25], ["Gd", "6a", 0, 0, 0.25], ["Rh", "6b", 0, 0, 0], ["O", "36f", 0.0231, 0.1805, 0.3896]], "relaxed_in": "r²SCAN", "starting_structure": "a calculated one from the Materials Project"}, "ground_state": {"method": "r²SCAN", "program": "dft", "energy_above_hull_meV_per_atom": 0, "magnetic_order": "ferromagnetic", "kind_of_order_is_decided_in_this_method": false}, "notes_on_the_results": {"notes": ["The remaining notes are on the crystal's structure and ground state.", "The magnetic order is undecided, since the lowest states are too close to rank with confidence.", "The gap depends on the order: in r²SCAN and on the same k-points, another state, with opposed spins and no net moment, has a gap that is 0.05 eV wider."]}, "run_times": {"this_property": ["r²SCAN single point with band energies, 7 runs (22 atoms, 128 k-points, spin-polarised): from 16 s (bands at 14 k-points) to 63 s (bands at 320 k-points) on 16 vCPUs (AMD EPYC), summing to 4.6 min.", "BoltzTraP2, band interpolation and Boltzmann transport (22 atoms, 19 bands, 441 irreducible k-points): 20 s on 4 vCPUs (AMD EPYC).", "Together these used 75 vCPU-minutes."]}}